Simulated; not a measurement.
{"formula": "Ba6Au2N", "space_group": "P2_1/c", "property": "relaxed structure and formation energy", "method": {"name": "r²SCAN", "program": "dft", "known_error": "On alloys and other crystals with few anions or none in our tests, it missed measured formation enthalpies by 0.05 eV per atom and volumes by 1.5% on average. Its competing phases and elements may have used any of our builds. Put on one zero, their energies agreed within 0.13 meV per atom in nine of ten, but about one magnetic run in fifty ended in another state."}, "notes": ["A learned potential took the relaxation's first steps, and DFT finished it. No distortion of lower symmetry was looked for, except any that an order of spins or orbitals brings, so the crystal may be unstable against one.", "The values with spin–orbit coupling rest on a further run, with no atom moved and the spins started along c. All the others leave it out.", "The hull is built from a list of measured and predicted phases of these elements, in the same method. Most of those were relaxed by a learned potential and then loosely by DFT, which in a few left the potential's cell as it was.", "In our tests the cohesive energies of 22 transition metals missed by 0.4 eV per atom on average, and a compound carries its elements' errors in proportion.", "The states at the Fermi level are averaged over about 0.1 eV.", "A label such as Ba1 counts that element's sites, in the structure's order.", "The formation energy is relative to bcc Ba, fcc Au and N₂ molecules.", "Our list of phases has no other structure of this formula, so none was compared.", "r²SCAN can give a metal moments that are too large, or that the real one lacks, and can choose the wrong order."], "caution": "Some of these results are doubtful; see the notes after them.", "values": {"formation_energy_eV_per_atom": -0.554, "energy_above_hull_meV_per_atom": 17, "cohesive_energy_eV_per_atom": 3.2, "band_gap_eV": 0.0, "states_at_fermi_level_per_eV_per_atom": 0.73, "unenhanced_sommerfeld_coefficient_mJ_per_K2_per_mol_of_atoms": 1.72, "density_g_per_cm3": 5.83, "volume_Å3_per_atom": 38.96, "magnetic_order": "ferromagnetic", "kind_of_order_is_decided_in_this_method": false, "net_moment_μB_per_formula_unit": 0.54, "formation_energy_with_spin_orbit_eV_per_atom": -0.556, "band_gap_with_spin_orbit_eV": 0.0, "dimensions_of_bonding": 3, "is_polar": false, "nearest_neighbours_Å": {"Ba–N": 2.71, "Ba–Au": 3.3}, "neighbours": {"Ba1": "1 N at 2.71 Å and 2 Au at 3.30 and 3.48 Å", "Ba2": "1 N at 2.82 Å and 3 Au (1 at 3.46, 1 at 3.52 and 1 at 3.77 Å)", "Ba3": "1 N at 2.74 Å, 3 Au (1 at 3.31, 1 at 3.47 and 1 at 3.83 Å) and 3 Ba (1 at 3.83 and 2 at 3.87 Å)", "Au": "8 Ba at 3.30 to 3.83 Å", "N": "6 Ba (2 at 2.71, 2 at 2.74 and 2 at 2.82 Å) [NBa₆ octahedron]"}, "lowest_mixture_of_other_formulas": [{"formula": "Ba2Au", "space_group": "Fd-3m", "share_of_atoms": 0.667, "formation_energy_eV_per_atom": -0.562, "structure_is_from": "Alexandria"}, {"formula": "Ba2N", "space_group": "R-3m", "share_of_atoms": 0.333, "formation_energy_eV_per_atom": -0.59, "structure_is_from": "the Materials Project"}], "energy_above_that_mixture_meV_per_atom": 17}, "structure": {"cell": {"a": 7.658, "b": 8.455, "c": 13.195, "beta": 124.83}, "sites": [["Ba", "4e", 0.1237, 0.0332, 0.2363], ["Ba", "4e", 0.214, 0.7075, 0.0566], ["Ba", "4e", 0.355, 0.1624, 0.0572], ["Au", "4e", 0.2912, 0.1025, 0.7496], ["N", "2a", 0, 0, 0]], "relaxed_in": "r²SCAN", "before_relaxation": {"source": "a calculated one from the Alexandria database", "space_group": "P2_1/c", "cell": {"a": 7.692, "b": 8.548, "c": 13.424, "beta": 124.01}, "sites": [["Ba", "4e", 0.1086, 0.0344, 0.2329], ["Ba", "4e", 0.2132, 0.7065, 0.0592], ["Ba", "4e", 0.3601, 0.1609, 0.061], ["Au", "4e", 0.2943, 0.1069, 0.7492], ["N", "2a", 0, 0, 0]]}}, "notes_on_the_results": {"notes": ["The relaxed crystal is itself among the listed phases, one from Alexandria.", "The magnetic order is undecided, since a rougher run with opposed spins, which are slight within the atomic spheres, ended near or below parallel spins and wasn't followed up.", "Its states at the Fermi level have no value with spin–orbit coupling, since the ground state and the further runs with it and without it don't all have the same net moment, which may or may not be the coupling's doing."]}, "run_times": {"relaxation_and_ground_state": ["The learned potential PET-MAD, first guess at the structure, which DFT may not use (18 atoms): 14 s on 4 vCPUs (Intel Xeon).", "r²SCAN single point (18 atoms, 18 k-points, spin-polarised): 94 s on 4 vCPUs (Intel Xeon).", "r²SCAN single point, 8 runs (18 atoms, 54 k-points, light settings): from 8 s to 1.9 min (spin-polarised) on 16 vCPUs (AMD EPYC), summing to 6.7 min.", "r²SCAN relaxation, 4 runs (18 atoms): from 35 s (140 k-points, 4 steps) to 2.4 min (140 k-points, spin-polarised, 2 steps) on 16 vCPUs (AMD EPYC), summing to 5.8 min.", "r²SCAN single point with band energies (18 atoms, 140 k-points, bands at 119 k-points, spin-polarised): 3.0 min on 16 vCPUs (AMD EPYC).", "r²SCAN single point with density of states (18 atoms, 36 k-points, 288-point k-mesh for the density of states, spin-polarised): 68 s on 16 vCPUs (AMD EPYC).", "r²SCAN+SOC single point with density of states (18 atoms, 36 k-points, 288-point k-mesh for the density of states): 4.0 min on 16 vCPUs (AMD EPYC).", "Together these used 5.6 vCPU-hours."]}}